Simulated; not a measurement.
{"formula": "BaIn4", "space_group": "C2/m", "property": "orbital make-up of the electronic states", "method": {"name": "r²SCAN, with Löwdin's projections of the states", "program": "our DFT code", "known_error": "In our tests on 61 crystals, our DFT code and VASP agreed within 0.05 eV on a centre and 1 point on a share nine times in ten, but another choice of orbitals often changes a share by 10 to 60% of itself, and typically moves a centre by 0.1 eV, or by 0.3 for an early metal's d and 0.7 for a metal's p."}, "notes": ["Our DFT code projects the states on free atoms' orbitals, made orthogonal by Löwdin's method, and our own script averages over energy, so counts and shares are approximate.", "A shell's centre is the mean energy of the middle 80% of its filled states, over all its element's atoms, and its marks are the means around their 10% and 90% points. Its count includes its share of the bonds, so a formally empty shell has one too.", "Energies are from the Fermi level, and states are counted down to −17 eV. A shell may have gaps between its marks, so its centre is a mean and needn't be a level. Weight in a distant band can pull a mark far out, and the centre too.", "Densities of states are of both spins, and are converged to about 5%, except beside narrow peaks and in dips. Those at the Fermi level are averaged over about 0.1 eV, so beside a steep edge they take in its tail.", "The rest of the states lies in shells that aren't named, such as most elements' outer s, or in no orbital, as between the atoms. Most metals' empty p shells aren't projected on, so their neighbours' counts and shares take in part of that weight.", "The empty d shell of Ba is projected on for the shares, and not for the counts.", "The d shell of Ba is wide enough to take in part of the neighbours' states, so its weight at the Fermi level can be too high.", "These states are calculated without spin–orbit coupling, which would split Ba 5p and In 5p."], "caution": "The crystal's structure or ground state is in some doubt; see the notes after the results.", "values": {"filled_shells": {"Ba 5p": {"electrons_per_atom": 5.9, "centre_eV": -14.13, "lower_mark_eV": -14.3, "upper_mark_eV": -13.7}, "In 5s": {"electrons_per_atom": 1.2, "centre_eV": -5.52, "lower_mark_eV": -8.1, "upper_mark_eV": -2.2}, "In 5p": {"electrons_per_atom": 2.2, "centre_eV": -2.76, "lower_mark_eV": -7.5, "upper_mark_eV": -0.7}}, "states_at_the_fermi_level_per_eV_per_atom": 0.29, "mean_states_per_eV_per_atom_in_ranges_from_the_fermi_level": {"−1.5 to 0 eV": 0.46, "−0.3 to 0 eV": 0.3, "0 to 0.3 eV": 0.33, "0 to 1.5 eV": 0.47}, "shares_at_the_fermi_level_percent": {"In 5p": 67, "Ba 5d": 16, "In 5s": 13, "the rest": 4}, "states_at_the_fermi_level_per_eV_per_atom_of_its_element": {"Ba 5d": 0.24, "In 5s": 0.048, "In 5p": 0.24}}, "structure": {"cell": {"a": 12.446, "b": 5.224, "c": 10.155, "beta": 115.29}, "sites": [["Ba", "4i", 0.1666, 0, 0.2191], ["In", "4i", 0.1413, 0, 0.5607], ["In", "4i", 0.1607, 0, 0.8621], ["In", "4i", 0.4274, 0, 0.0824], ["In", "4i", 0.4322, 0, 0.5953]], "relaxed_in": "r²SCAN", "starting_structure": "a guess, made by putting other elements into another crystal's structure, and relaxing or resizing it with learned potentials"}, "ground_state": {"method": "r²SCAN", "program": "our DFT code", "energy_above_hull_meV_per_atom": 39, "magnetic_order": "none"}, "notes_on_the_results": {"notes": ["Within 1.5 eV of the Fermi level the density of states, per eV and atom and averaged over about 0.1 eV, is highest (0.69) at −1.20 eV. It stays above half of that from −2.43 to −0.58 eV, which reaches beyond those 1.5 eV. Within 1.5 eV of the Fermi level it is lowest (0.28) at −0.05 eV.", "The remaining notes are on the crystal's structure and ground state.", "The crystal lies 39 meV per atom above another structure of this formula, one from the Materials Project in space group I4/mmm."]}, "run_times": {"this_property": ["Our DFT code, r²SCAN single point with density of states, 2 runs (10 atoms, 8×8×8 k-mesh, 15×15×15 k-mesh for the density of states): 90 s to 2.0 min each on 16 vCPUs (AMD EPYC).", "Of these, the runs added for the analysis of the shells (methods run: r²SCAN) used 24 vCPU-minutes.", "Of these, the runs added for the analysis of the Fermi level (methods run: r²SCAN) used 33 vCPU-minutes.", "A calculation may also rest on runs that weren't added for it."]}}